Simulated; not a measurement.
{"formula": "Li2GeO3", "space_group": "Cmc2_1", "property": "the electronic and static permittivities, Born charges and optical vibrations at Γ", "method": {"name": "the dielectric response, starting from the crystal as relaxed in r²SCAN+D3", "program": "our DFT code", "run_in": "r²SCAN+D3", "as_run": ["Our DFT code calculated the response to a field and the vibrations at Γ by perturbation theory in r²SCAN+D3, for the relaxed crystal."], "by_quantity": ["birefringence: r²SCAN+D3, of the electrons alone, at long wavelengths; in size", "refractive index: r²SCAN+D3, of the electrons alone, at long wavelengths"], "in_general": "Perturbation theory gives the electronic permittivity and, except in most magnets, the Born charges. Where it can't take the ground state's functional, another stands in. Harmonic vibrations give the ions' part. Against measurements, r²SCAN's electronic permittivity was typically 5% off (HSE06's 2%), at worst 31% high or 66% low, and the top frequency 3%. Across 120 crystals, r²SCAN's static permittivity was typically 4% off below 20, and 21% above. Our DFT code gives the electrons' response and force constants. A repeat uses VASP. Our own scripts take slopes where runs give only forces or Berry phases, impose symmetry and sum rules, find the modes, and apply Gonze and Lee's formulas."}, "notes": ["Our DFT code calculated the response to a field and the vibrations at Γ by perturbation theory in r²SCAN+D3, for the relaxed crystal."], "values": {"electronic_permittivity": 2.87, "static_permittivity": 6.3, "refractive_index": 1.695, "birefringence": 0.035, "lowest_optical_vibration_at_Γ_in_cm⁻¹": 155, "highest_vibration_at_Γ_without_the_longitudinal_shift_in_cm⁻¹": 817, "highest_vibration_at_Γ_with_the_longitudinal_shift_in_cm⁻¹": 911}, "structure": {"cell": {"a": 9.529, "b": 5.413, "c": 4.824}, "sites": [["Li", "8b", 0.1753, 0.159, 0], ["Ge", "4a", 0, 0.32, 0.4926], ["O", "4a", 0, 0.3639, 0.8652], ["O", "8b", 0.1539, 0.1803, 0.3975]], "relaxed_in": "r²SCAN+D3", "starting_structure": "a measured one from the Crystallography Open Database"}, "notes_on_the_results": {"notes": ["Electronic permittivity ε∞, with the ions held: 2.83 along a, 2.83 along b and 2.95 along c, with a mean of 2.87. Well below the gap and above the vibrations, the mean gives a refractive index of 1.695, and the birefringence is 0.035.", "Born charges in e, as means over directions: Li +1.03, Ge +3.06 (principal values +2.78, +3.03 and +3.36), O1 −1.84 (principal values −2.74, −1.58 and −1.19), O2 −1.64 (principal values −2.01, −1.48 and −1.44). For a shift and a field along c they are +1.02, +3.36, −2.40 and −1.50.", "Static permittivity, with the ions free and the cell held: 5.59 along a, 5.90 along b and 7.38 along c, with a mean of 6.29. Of the 3.42 that the ions add to the mean, 0.53 comes from the vibration at 358 cm⁻¹ (kinetic energy 71% Li, 16% O and 13% Ge), 0.34 from that at 453 cm⁻¹ (75% Li and 24% O) and 0.32 from that at 384 cm⁻¹ (68% Li and 32% O). The lowest vibration that adds 0.1 or more is at 269 cm⁻¹ (41% O, 34% Ge and 26% Li), and adds 0.12. The polar vibrations' mean frequency, weighted by what each adds and taken over inverse squares, is 424 cm⁻¹.", "Optical vibrations at Γ, without the longitudinal shift, run from 155 to 817 cm⁻¹, and number 33. The lowest one's kinetic energy is 62% Ge and 32% O, and the highest one's 79% O and 21% Ge. With the field that a long polar wave brings, the highest frequency in any direction is 911 cm⁻¹, and that vibration's kinetic energy is 74% O and 19% Ge."]}, "run_times": {"this_calculation": ["Our DFT code, r²SCAN+D3 DFPT Γ-point phonons, permittivity and Born charges with their ground state (12 atoms, 96 k-points): 2.0 min on 16 vCPUs (Intel Xeon)."]}}